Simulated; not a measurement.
{"formula": "Ag2CuNiF6", "space_group": "P2_1/c", "property": "electric field gradients and quadrupole couplings", "method": {"name": "r²SCAN+U (U = 3 eV on Cu and 2.4 eV on Ni)", "program": "our DFT code", "known_error": "In our tests on 74 crystals, none a known magnet or with a U, 83 quadrupole couplings lay typically 10% from the measured ones, but small ones can be far off, and in four salts with nearly degenerate d orbitals Fe's Mössbauer splittings were mostly 1.6 to 3 times too large."}, "notes": ["The gradients are for atoms at rest. Vzz is the tensor's principal value of largest size. A coupling is the size of eQVzz/h, for the isotope's tabulated quadrupole moment Q (Stone, IAEA, INDC(NDS)-0833, 2021). A site's number counts its element's sites in the structure's order.", "The gradient at Ni is less sure than the known error says. In our repeats of gradients over 0.3 × 10²¹ V/m² that passed our other checks, our DFT code's and VASP's sizes differed by over a quarter at 17 of 48 sites of Ni and 12 of 44 of Ir, against 4% of all others.", "The gradients are those of the magnetic state, whose order, uneven filling of the orbitals or slight distortion can give a site a gradient or an asymmetry that the structure's symmetry forbids. Where it makes a site's atoms differ, the largest is given. An NQR line leaves out the hyperfine field of that order, which would split it.", "The remaining notes are on the crystal's structure and ground state.", "In our tests on five chlorides and bromides, the gap in r²SCAN with a U was up to 1.5 eV too narrow. We have tested no fluoride, whose gap may be several eV too narrow.", "r²SCAN+U can choose the wrong magnetic order, or give one to a crystal that really has none.", "Where Cu is beyond divalent, the gap and the moments can be false: r²SCAN with a U gave both to LaCuO₃, whose films are paramagnetic metals (Wang et al., arXiv:2504.07369, 2025)."], "caution": "Some of these results are doubtful; see the notes after them.", "values": {"sites": {"Ag": {"Vzz_1e21_V_per_m2": 2.85, "asymmetry": 0.87}, "Cu": {"Vzz_1e21_V_per_m2": -24.8, "asymmetry": 0.01, "Vzz_axis": "at 89° to its shortest bond (to F)", "isotope": "63Cu", "quadrupole_coupling_size_MHz": 132, "highest_NQR_line_MHz": 66.1}, "Ni": {"Vzz_1e21_V_per_m2": -2.85, "asymmetry": 0.05, "isotope": "61Ni", "quadrupole_coupling_size_MHz": 11.2, "highest_NQR_line_MHz": 5.58}, "F1": {"Vzz_1e21_V_per_m2": 5.5, "asymmetry": 0.28}, "F2": {"Vzz_1e21_V_per_m2": 9.91, "asymmetry": 0.29}, "F3": {"Vzz_1e21_V_per_m2": 9.84, "asymmetry": 0.29}}}, "structure": {"cell": {"a": 5.401, "b": 5.411, "c": 9.986, "beta": 123.04}, "sites": [["Ag", "4e", 0.2563, 0.0285, 0.7498], ["Cu", "2a", 0, 0, 0], ["Ni", "2d", 0.5, 0, 0.5], ["F", "4e", 0.2074, 0.0127, 0.2663], ["F", "4e", 0.2218, 0.7041, 0.0295], ["F", "4e", 0.3261, 0.1934, 0.0303]], "relaxed_in": "r²SCAN+U (U = 3 eV on Cu and 2.4 eV on Ni)", "starting_structure": "a calculated one from the Alexandria database"}, "ground_state": {"method": "r²SCAN+U", "program": "our DFT code", "energy_above_hull_meV_per_atom": 4, "magnetic_order": "antiferromagnetic"}, "notes_on_the_results": {"notes": ["Among the atoms of Cu, Vzz lies along 2 different directions.", "By Löwdin's projections, Cu's d orbitals hold 9.16 electrons, and dxy + dx²−y² − (dxz + dyz)/2 − dz² is −0.78, with z along the axis of Vzz. These counts move charge from anions to cations, so they compare only between sites with like neighbours, and to about 0.03 electron. A positive imbalance makes Vzz more positive, but uneven p orbitals, which aren't counted, often outweigh it.", "Where the asymmetry is near 1, Vzz's sign and axis say little.", "The remaining notes are on the crystal's structure and ground state.", "The electrons with a U may settle in several states, and this is the lowest that a search found in this cell."]}, "run_times": {"this_property": ["Our DFT code, r²SCAN+U single point with electric field gradients (20 atoms, 150 k-points, spin-polarised): 49 s on 16 vCPUs (AMD EPYC).", "Our DFT code, r²SCAN+U single point (20 atoms, 150 k-points, spin-polarised): 75 s on 16 vCPUs (AMD EPYC).", "Together these used 33 vCPU-minutes."]}}